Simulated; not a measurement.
{"formula": "SrCrTeO6", "space_group": "P-31c", "property": "altermagnetism and spin splitting", "method": {"name": "r²SCAN", "program": "dft", "known_error": "Its classing of a given order agreed with a second analysis for all 137 antiferromagnets in our tests, so it is as sure as the calculated order and structure."}, "notes": ["These values belong to the calculated collinear order, which may well not be the real one, and another order would have others.", "The values leave out spin–orbit coupling.", "The remaining notes are on the crystal's structure and ground state.", "r²SCAN can choose the wrong magnetic order, or give one to a crystal that really has none."], "caution": "The crystal's structure or ground state is in some doubt; see the notes after the results.", "structure": {"cell": {"a": 5.118, "c": 10.789}, "sites": [["Sr", "2b", 0, 0, 0], ["Cr", "2c", "1/3", "2/3", 0.25], ["Te", "2d", "2/3", "1/3", 0.25], ["O", "12i", -0.0021, 0.3826, 0.6499]], "relaxed_in": "r²SCAN", "starting_structure": "a calculated one from the Alexandria database"}, "values": {"is_altermagnet": false, "largest_spin_moment_within_a_sphere_μB": 1.64}, "ground_state": {"method": "r²SCAN", "program": "dft", "energy_above_hull_meV_per_atom": 13, "magnetic_order": "antiferromagnetic"}, "notes_on_the_results": {"notes": ["In the calculated order, spins are opposed in 2/3 of the Cr–Cr pairs at 5.12 Å and in half at 6.15 Å. The real crystal's pattern can be another.", "It isn't an altermagnet, since a translation takes one spin's atoms to the other's, which makes the two spins' bands the same at every k-point. None of the orders that were searched is one.", "The remaining notes are on the crystal's structure and ground state.", "In its magnetic order, a distortion strains the crystal by up to 1.8% and shifts atoms by up to 0.07 Å, which is averaged out in the structure that is given.", "Without a U, the gap in r²SCAN of a compound with moments on an open d shell can be several times too narrow."]}}